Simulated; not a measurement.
{"formula": "CaIrZnIn", "space_group": "Cmc2_1", "property": "optical response and colour of a metal", "method": {"name": "r²SCAN", "program": "dft", "known_error": "In our tests on 21 metals, its reflectance near 633 nm missed the measured one by 4 percentage points in the median, but by 19 to 28 in copper, TiN and AuAl₂, and in an earlier test by 38 in VN."}, "notes": ["The spectrum is that of independent particles, without local fields or spin–orbit coupling. The free electrons' damping isn't calculated, but taken as 0.1 eV. The transitions between bands are smeared by 0.1 eV, and their lifetimes, which would smooth peaks and dips, are left out.", "A reflectance is a flat surface's at normal incidence, and the colour is that of its mirror reflection in daylight. They and ε are means over polarisations. The film is free-standing and has that mean ε, and the sunlight is AM1.5G. The sphere is far smaller than the wavelength, and a value for a range is a mean over photon energy.", "The lowest plasmon is taken as the first energy at which ε₁ rises through zero with an ε₂ under 2, or under 5 if that zero is sharp. The strongest peak of energy loss can lie far higher. Over 8 eV ε₁ often grazes zero, so the plasmon can be many eV wide, and another zero could have counted. Its energy hasn't been tested against measurement."], "structure": {"cell": {"a": 4.223, "b": 10.37, "c": 7.529}, "sites": [["Ca", "4a", 0, 0.0684, 0], ["Ir", "4a", 0, 0.2151, 0.4855], ["Zn", "4a", 0, 0.3402, 0.7922], ["In", "4a", 0, 0.3599, 0.1854]], "relaxed_in": "r²SCAN", "starting_structure": "a calculated one from the Open Quantum Materials Database"}, "values": {"unscreened_plasma_energy_of_free_electrons_eV": 4.23, "least_unscreened_plasma_energy_over_polarisations_eV": 2.05, "polarisation_of_plasmon_and_onset": "along c", "lowest_plasmon_eV": 12.64, "interband_onset_eV": null, "reflectance_percent": {"450 nm": 51, "550 nm": 58, "633 nm": 61, "650 nm": 61}, "permittivity_at_633_nm": {"ε1": -9.5, "ε2": 17}, "interband_ε2": {"0.5 eV": 65, "0.75 eV": 49, "1 eV": 32, "1.25 eV": 25, "1.5 eV": 24, "2 eV": 16, "3 eV": 11, "5 eV": 4.7}, "plasmonic_quality_−ε1/ε2_at_633_nm": 0.56, "colour_CIELAB": {"L*": 81, "a*": -1, "b*": 6, "C*": 6}, "sunlight_absorbed_by_an_opaque_piece_percent": 38, "daylight_through_a_10_nm_film_percent": 30, "width_of_hyperbolic_range_eV": 0.0, "absorption_of_a_small_sphere_in_water_um2_per_um3": {"400 to 700 nm": 20, "700 to 1350 nm": 5.5}, "mean_interband_ε2_from_800_to_2500_nm": 38}, "ground_state": {"method": "r²SCAN", "program": "dft", "energy_above_hull_meV_per_atom": 64, "magnetic_order": "none"}, "notes_on_the_results": {"notes": ["The free electrons' plasma energy is 4.23 eV (4.8 along a, 2.0 along b and 5.1 along c). The plasmon is given for light polarised along c, where the crystal conducts best. That polarisation's ε₁ first rises through zero at 6.08 eV, but with an ε₂ of 4.0 that is too damped to count as a plasmon. With such a loss a zero counts only if its width is under a fifth of its energy, and this one's width is 3.25 eV. The lowest zero that is sharp, or has little loss, is the plasmon at 12.64 eV.", "For light polarised along c, the ε₂ of the transitions between bands is already over 1 at 0.3 eV, the lowest energy that is looked at, so no onset is given. A clear window, in which it stays under 1 just above the plasmon, is looked for only where the plasmon lies under 5 eV.", "At 633 nm, by axis, ε is −20 + 23i along a, 1.6 + 12i along b and −10 + 16i along c. Depending on the polarisation, it reflects 74% along a, 43% along b and 65% along c, a contrast of 32 points by the unrounded values.", "Between 0.5 and 5 eV, a small sphere of it in water absorbs with its most prominent peak at 4.32 eV, where its cross-section for each volume is 104 μm² per μm³ and ε is −2.7 + 3.4i for the polarisation that absorbs most. The sphere's plasmon needs ε₁ near −3.5 and a small ε₂.", "From 1.82 eV to 3.19 eV, ε₁ is negative for one polarisation and positive for another, and that is the widest of several such stretches. But to count as hyperbolic it has to be larger in size than ε₂ in both, and no such range is 0.05 eV wide. Within that stretch it comes nearest at 2.88 eV, where ε is −5.1 + 11i along a, 5.8 + 11i along b and −4.2 + 6.7i along c."]}, "run_times": {"this_property": ["r²SCAN single point with independent-particle optics (8 atoms, 400 k-points, 200-point k-mesh for the optics, 122 bands, k·p interpolation between the k-points): 1.8 min on 4 vCPUs (AMD EPYC)."]}}